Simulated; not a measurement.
{"formula": "KAgCu2Cl4", "space_group": "I222", "property": "effective masses", "method": {"name": "r²SCAN+rVV10 without spin–orbit coupling or phonons, as the bare bands' conductivity masses, averaged over each edge's carriers at 300 K", "program": "The DFT code and BoltzTraP2 26.3.1", "known_error": "In our tests against HSE06 with spin–orbit coupling, r²SCAN's mean masses were 8% off for the electrons of 12 semiconductors and 13% off for the holes of nine, which were mostly too light."}, "notes": ["A carrier's mass is the harmonic mean over directions.", "The distance to the next band is the least at one k-point, among the states within 0.1 eV of the edge.", "Coordinates of k are in the reciprocal axes of the conventional cell.", "The remaining notes are on the crystal's structure and ground state.", "r²SCAN binds monovalent Cu in halides too weakly against divalent Cu and the metal, by 0.3 to 0.5 eV for each Cu atom in our tests against measurement. So it makes the real CuCl, CuBr and CuI unstable, and halides with less Cu too stable.", "r²SCAN+rVV10 puts Cu's and Ag's filled d levels too high, so such a compound's gap is typically 1 to 2 eV too narrow, and can close."], "structure": {"cell": {"a": 6.685, "b": 7.366, "c": 7.576}, "sites": [["K", "2a", 0, 0, 0], ["Ag", "2c", 0, 0, 0.5], ["Cu", "4j", 0, 0.5, 0.1702], ["Cl", "8k", 0.2456, 0.3152, 0.8097]], "relaxed_in": "r²SCAN+rVV10", "starting_structure": "a calculated one from the Alexandria database"}, "values": {"electron_mass_mₑ": 0.56, "electron_masses_by_direction_mₑ": {"along a": 0.43, "along b": 0.64, "along c": 0.68}, "electron_density_of_states_mass_mₑ": 0.56, "effective_density_of_conduction_states_at_300_K_per_cm3": 1.1e+19, "conduction_bottom_at": "Γ", "distance_to_the_next_conduction_band_eV": 1.23, "hole_mass_mₑ": 1.3, "hole_masses_by_direction_mₑ": {"along b": 0.93, "along a": 1.4, "along c": 1.8}, "hole_density_of_states_mass_mₑ": 1.3, "effective_density_of_valence_states_at_300_K_per_cm3": 3.7e+19, "valence_top_at": "zone-boundary point k = (0, 0, 1)", "distance_to_the_next_valence_band_eV": 0.85}, "ground_state": {"method": "r²SCAN+rVV10", "program": "dft", "energy_above_hull_meV_per_atom": 33, "magnetic_order": "none"}, "run_times": {"this_property": ["r²SCAN+rVV10 single point with band energies, 2 runs (8 atoms, 45 k-points): 19 s (bands at 31 k-points) and 23 s (bands at 58 k-points) on 4 vCPUs (Intel Xeon).", "r²SCAN+rVV10 single point with band energies, 4 runs (8 atoms, 45 k-points): from 12 s (bands at 140 k-points) to 17 s (bands at 320 k-points) on 16 vCPUs (Intel Xeon), summing to 62 s.", "BoltzTraP2, band interpolation and Boltzmann transport (8 atoms, 2 bands, 379 irreducible k-points): 13 s on 4 vCPUs (AMD EPYC).", "Together these used 20 vCPU-minutes."]}}